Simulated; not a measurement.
{"formula": "CuAlBr3Cl", "space_group": "P1", "property": "effective masses", "method": {"name": "r²SCAN+rVV10 without spin–orbit coupling or phonons, as the bare bands' conductivity masses, averaged over each edge's carriers at 300 K", "program": "The DFT code and BoltzTraP2 26.3.1", "known_error": "We have no test on bands as narrow as its holes', whose masses depend strongly on the functional, and whose real carriers often hop as small polarons, while in our tests the electrons' masses of 12 semiconductors were 8% off HSE06's."}, "notes": ["A carrier's mass is the harmonic mean over directions.", "The distance to the next band is the least at one k-point, among the states within 0.1 eV of the edge.", "Coordinates of k are in the reciprocal axes of the conventional cell.", "The remaining notes are on the crystal's structure and ground state.", "r²SCAN binds monovalent Cu in halides too weakly against divalent Cu and the metal, by 0.3 to 0.5 eV for each Cu atom in our tests against measurement. So it makes the real CuCl, CuBr and CuI unstable, and halides with less Cu too stable.", "r²SCAN+rVV10 puts Cu's and Ag's filled d levels too high, so such a compound's gap is typically 1 to 2 eV too narrow, and can close."], "caution": "Some of these results are doubtful; see the notes after them.", "values": {"electron_mass_mₑ": 0.37, "electron_masses_by_direction_mₑ": {"at 21° from [1−1−1]": 0.36, "at 19° from [111]": 0.37, "at 12° from [01−1]": 0.38}, "electron_density_of_states_mass_mₑ": 0.36, "effective_density_of_conduction_states_at_300_K_per_cm3": 5.5e+18, "conduction_bottom_at": "Γ", "distance_to_the_next_conduction_band_eV": 1.18, "hole_mass_mₑ": 13, "hole_masses_by_direction_mₑ": {"at 4° from [110]": 6.6, "at 3° from [1−10]": 17, "at 3° from the normal to the ab plane": 35}, "hole_density_of_states_mass_mₑ": 14, "effective_density_of_valence_states_at_300_K_per_cm3": 1.3e+21, "valence_top_at": "zone-boundary point k = (0.5, −0.5, 0)", "distance_to_the_next_valence_band_eV": 0.01}, "structure": {"cell": {"a": 5.53, "b": 5.552, "c": 6.504, "alpha": 115.27, "beta": 114.69, "gamma": 89.6}, "sites": [["Cu", "1a", 0, 0, 0], ["Al", "1a", 0.2425, 0.7565, 0.5098], ["Br", "1a", 0.3744, 0.3961, 0.2604], ["Br", "1a", 0.6011, 0.1299, 0.7543], ["Br", "1a", 0.8692, 0.8694, 0.2582], ["Cl", "1a", 0.1369, 0.647, 0.748]], "relaxed_in": "r²SCAN+rVV10", "starting_structure": "a calculated one from the Open Quantum Materials Database"}, "ground_state": {"method": "r²SCAN+rVV10", "program": "dft", "energy_above_hull_meV_per_atom": 14, "magnetic_order": "none"}, "notes_on_the_results": {"notes": ["HSE06 puts the valence top at zone-boundary point k = (0.5, 0.5, −0.5), so the holes' masses may differ from these."]}, "run_times": {"this_property": ["r²SCAN+rVV10 single point with band energies, 5 runs (6 atoms, 4×4×4 k-mesh): from 8 s (bands at 197 k-points) to 12 s (bands at 320 k-points) on 16 vCPUs (AMD EPYC), summing to 49 s.", "BoltzTraP2, band interpolation and Boltzmann transport (6 atoms, 5 bands, 672 irreducible k-points): 13 s on 4 vCPUs (Intel Xeon).", "Together these used 14 vCPU-minutes."]}}